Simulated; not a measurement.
{"formula": "RbTl2TaI8", "space_group": "P2/m", "property": "electric field gradients and quadrupole couplings", "method": {"name": "r²SCAN+rVV10", "program": "dft", "known_error": "In our tests on 74 crystals, 83 quadrupole couplings of various elements lay typically 10% from the measured ones, and within 25% four times in five, though small ones can be far off."}, "notes": ["The gradients are for atoms at rest. Vzz is the tensor's principal value of largest size. A coupling is the size of eQVzz/h, for the isotope's tabulated quadrupole moment Q (Stone, IAEA, INDC(NDS)-0833, 2021). A site's number counts its element's sites in the structure's order.", "Spin–orbit coupling is left out, which can move the gradients at and beside Tl, Ta and I. In our tests it moved some heavy elements' by next to nothing, and Bi's in Bi₂Se₃ by over half.", "We haven't compared a gradient at Tl with measurement, so the known error doesn't cover it.", "The remaining notes are on the crystal's structure and ground state.", "With spin–orbit coupling a gap in r²SCAN+rVV10 is usually too narrow, so it needn't be nearer the real one than the gap without."], "caution": "The crystal's structure or ground state is in some doubt; see the notes after the results.", "values": {"sites": {"Rb": {"Vzz_1e21_V_per_m2": -2.64, "asymmetry": 0.6, "isotope": "87Rb", "quadrupole_coupling_size_MHz": 8.51, "highest_NQR_line_MHz": 4.5}, "Tl": {"Vzz_1e21_V_per_m2": 10.4, "asymmetry": 0.74}, "Ta": {"Vzz_1e21_V_per_m2": -9.64, "asymmetry": 0.08, "isotope": "181Ta", "quadrupole_coupling_size_MHz": 739, "highest_NQR_line_MHz": 158}, "I1": {"Vzz_1e21_V_per_m2": -11.2, "asymmetry": 0.23, "Vzz_axis": "at 81° to its shortest bond (to Tl)", "isotope": "127I", "quadrupole_coupling_size_MHz": 187, "highest_NQR_line_MHz": 55.4}, "I2": {"Vzz_1e21_V_per_m2": 23.2, "asymmetry": 0.23, "Vzz_axis": "towards a neighbouring Ta", "isotope": "127I", "quadrupole_coupling_size_MHz": 386, "highest_NQR_line_MHz": 115}, "I3": {"Vzz_1e21_V_per_m2": 28.6, "asymmetry": 0.24, "Vzz_axis": "towards a neighbouring Ta", "isotope": "127I", "quadrupole_coupling_size_MHz": 475, "highest_NQR_line_MHz": 141}}}, "structure": {"cell": {"a": 6.831, "b": 10.245, "c": 7.856, "beta": 112.15}, "sites": [["Rb", "1a", 0, 0, 0], ["Tl", "2k", 0, 0.2297, 0.5], ["Ta", "1b", 0, 0.5, 0], ["I", "2m", 0.3253, 0, 0.7156], ["I", "2n", 0.23, 0.5, 0.7815], ["I", "4o", 0.2642, 0.3095, 0.2196]], "relaxed_in": "r²SCAN+rVV10", "starting_structure": "a calculated one from the Alexandria database"}, "ground_state": {"method": "r²SCAN+rVV10", "program": "dft", "energy_above_hull_meV_per_atom": 57, "magnetic_order": "none"}, "notes_on_the_results": {"notes": ["By Löwdin's projections, I1's p orbital along the axis of Vzz holds 1.89 electrons, and the two across it 1.76 each on average; I2's p orbital along the axis of Vzz holds 1.62 electrons, and the two across it 1.76 each on average; I3's p orbital along the axis of Vzz holds 1.61 electrons, and the two across it 1.80 each on average. These counts move charge from anions to cations, so they compare only between sites with like neighbours, and to about 0.03 electron. In our tests an imbalance of under 0.2 electron followed the gradient poorly.", "The remaining notes are on the crystal's structure and ground state.", "The crystal's strongest bonds, judged by their lengths, formed layers before its relaxation, and now form a three-dimensional network.", "At its size, the gap in r²SCAN+rVV10 is typically 20 to 40% too narrow, by our tests, and can be under half the real one."]}, "run_times": {"this_property": ["r²SCAN+rVV10 single point with electric field gradients (12 atoms, 72 k-points): 15 s on 16 vCPUs (Intel Xeon).", "r²SCAN+rVV10 single point (12 atoms, 72 k-points): 13 s on 16 vCPUs (AMD EPYC).", "Together these used 7.5 vCPU-minutes."]}}